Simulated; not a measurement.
{"title": "On bare bixbyite Sc₂O₃(111), one Sc atom takes 3 CF₃COO", "sort": "removal by an acid", "process": "A model of a step in thermal atomic layer etching. Materials and reagents are varied systematically, so this pair needn't be a known or workable etch.", "surface": "bare bixbyite Sc₂O₃(111). The reacting atom is one of the top Sc atoms, chosen for its low coordination. It starts with 5 O as neighbours.", "notation": "Each energy is that of its equation's right side less the left, so it's negative where energy is released. What isn't in square brackets is a gas.", "series": [{"series": "On oxides, a metal atom takes 3 CF₃COO", "what_changes": "the surface", "here": "bare bixbyite Sc₂O₃(111)"}, {"series": "On the (111) face of a bixbyite oxide, a metal atom takes 3 CF₃COO", "what_changes": "the compound", "here": "Sc₂O₃"}, {"series": "On bare bixbyite Sc₂O₃(111), one Sc atom takes 3 of an anionic ligand", "what_changes": "the ligand", "here": "CF₃COO"}, {"series": "On bare bixbyite Sc₂O₃(111), one Sc atom takes one CF₃COO after another", "what_changes": "their number", "here": 3}, {"series": "On oxides, a metal atom takes as many CF₃COO as its valence", "what_changes": "the surface", "here": "bare bixbyite Sc₂O₃(111)"}], "method": {"slab": "The slab was cut from the crystal, at r²SCAN+rVV10's lattice, as a stoichiometric and nonpolar one whose ending the learned potential PET-MAD chose. Both its sides were relaxed in r²SCAN+rVV10 before its lowest atoms were held. For this record DFT relaxed all but the 34 held atoms of the slab's 120 (Sc₄₈O₇₂), in a periodic cell of 13.88 by 13.88 Å at 60° (1.67 nm²) that is 27.5 Å high.", "dft": "Plane-wave PAW DFT in our DFT code, with a cutoff of 570 eV (around which the plane waves fade out), the Γ point alone, Gaussian smearing of 0.02 eV and a dipole correction. Each gas is one molecule in a box, at the same cutoff. Structures were converged on r²SCAN+rVV10's own forces, to 0.03 eV/Å unless a doubt says otherwise, by our optimiser, in which a learned potential only chooses the next point. Each energy is then a single point with a search for lower electronic states, magnetic ones included. The values in HSE06-D3(BJ), rev-vdW-DF2, RPBE and ωB97M-V are such single points on r²SCAN+rVV10's structures, and not those methods' own minima or saddles. RPBE has no dispersion term, so can put a state that dispersion binds, as it does a large adsorbed molecule, far too high.", "search": "Each changed surface was searched with the potential PET-MAD-S 1.6, learned from r²SCAN without spin, with D3(BJ) added, in 480 to 672 relaxations from random starts, short hot dynamics, ligands placed anew, hops of anions and hops of protons. Only forms in which every ligand is whole and bonded to the reacting atom, and no other metal atom has moved by over 1.6 Å, were counted. Those counts include a deeper search, from new starts and with more moves of anions, for the surface with 2 CF₃COO on its Sc atom and 2 H on its O atoms, the surface with 3 CF₃COO on its Sc atom and 3 H on its O atoms and the surface without its Sc atom and with 3 H in its place. For the surface with 2 CF₃COO on its Sc atom and 2 H on its O atoms, DFT also relaxed a form that was found from another start. The vacancy was also searched without the limit on moves, which gained 0.1 eV at most. Molecules' shapes and spins were searched with the learned potential OrbMol-v2. DFT relaxed the lowest one or few of each, and its own lowest is given. A lower form may exist.", "crystal": "The bulk crystal is Sc₂O₃ in the space group Ia-3, relaxed in r²SCAN+rVV10, with a 3×3×3 mesh of k-points."}, "known_errors": ["This sort missed our check against whether acetylacetone etches oxide powders continuously, a little or not at all, which tests only an order. Over 9 cases, the energy of an atom's whole removal from one flat face in r²SCAN+rVV10 put 7 of 20 like pairs (35%) in the measured order, where the mark was 75% and chance gives 50%. So these energies alone don't tell which oxides an acid etches. No other acid was tested. Split afterwards, 4 of 6 pairs of one valence were right, but only 3 of the other 14. The likely reason is that these energies lack the entropy of the gas that is used up, and so favour a metal that takes more ligands.", "A search with twice the effort and another seed led DFT to a form of one of the changed surfaces over 0.1 eV lower in 11 of 46 repeated cases (by up to 1.33 eV). Those repeats were made without any deeper search. On halides, slabs with 1.5 to 2.1 times the atoms changed 12 cases' energies by 0.076 eV on average (2.1% of their mean size), and by at most 0.22. VASP, on the same structures and where it found the same total moments, changed 26 cases' energies by 0.035 eV on average (1.3% of their mean size), and by at most 0.18. A finer k-mesh changed 24 cases' energies by 0.007 eV on average (0.2% of their mean size), and by at most 0.08.", "With two or more ligands on the atom, one search alone can miss a far lower form. ", "Molecules and crystals passed our check of the changes between like cases, against measured or tabulated enthalpies, which include the vibrations that these energies lack. r²SCAN+rVV10's mean errors, with their shares of the enthalpies' mean size, were 0.17 eV (5%) for 19 sublimations of halides, 0.10 eV (9%) for 13 gaseous dimers and adducts, 0.31 eV (33%) for 9 gas reactions that each exchange two to four F for Cl (half of it from InF₃ alone) and 0.33 eV (35%) for 4 reactions that form gaseous acetylacetonates. In the first two groups its values mostly lie above the enthalpies. On r²SCAN+rVV10's structures the four shares were 4, 8, 50 and 52% in HSE06-D3(BJ); 11, 10, 39 and 46% in rev-vdW-DF2; 43, 42, 41 and 53% in RPBE; 4, 5, 35 and 24% in ωB97M-V.", "Energies are electronic ones, extrapolated to no smearing, with no zero-point, thermal or entropy terms and no spin–orbit coupling. They hold for this slab and coverage, and the slab's size wasn't varied for this case.", "These are differences between minima. No barrier was calculated, nor any decomposition of the ligands, and each gas is the one written molecule, though some would condense or form larger ones."], "values": [{"quantity": "energy to take up the last ligand from its acid", "definition": "[the surface with 2 CF₃COO on its Sc atom and 2 H on its O atoms] + CF₃COOH → [the surface with 3 CF₃COO on its Sc atom and 3 H on its O atoms]", "eV": {"r²SCAN+rVV10": -1.96, "HSE06-D3(BJ)": -1.66, "rev-vdW-DF2": -1.56, "RPBE": -0.19, "ωB97M-V": -1.94}, "agreement": "The 4 methods with dispersion agree on the sign, and span 0.40 eV, or 20% of r²SCAN+rVV10's value. RPBE, without dispersion, has the same sign as r²SCAN+rVV10."}, {"quantity": "energy for the atom to leave with its ligands", "definition": "[the surface with 3 CF₃COO on its Sc atom and 3 H on its O atoms] → [the surface without its Sc atom and with 3 H in its place] + Sc(CF₃COO)₃", "eV": {"r²SCAN+rVV10": 6.03, "HSE06-D3(BJ)": 5.96, "rev-vdW-DF2": 5.16, "RPBE": 2.17, "ωB97M-V": 6.26}, "agreement": "The 4 methods with dispersion agree on the sign, and span 1.10 eV, or 18% of r²SCAN+rVV10's value. RPBE, without dispersion, has the same sign as r²SCAN+rVV10."}, {"quantity": "energy of the whole removal from this site", "definition": "[the starting surface] + 3 CF₃COOH → [the surface without its Sc atom and with 3 H in its place] + Sc(CF₃COO)₃", "eV": {"r²SCAN+rVV10": -0.61, "HSE06-D3(BJ)": -0.32, "rev-vdW-DF2": -0.46, "RPBE": -0.52, "ωB97M-V": -0.5}, "agreement": "The 4 methods with dispersion agree on the sign, and span 0.29 eV, or 48% of r²SCAN+rVV10's value. RPBE, without dispersion, has the same sign as r²SCAN+rVV10."}, {"quantity": "energy of the whole removal from the bulk crystal", "definition": "[one Sc atom's share of the bulk crystal] + 3 CF₃COOH → Sc(CF₃COO)₃ + 1.5 H₂O", "eV": {"r²SCAN+rVV10": 0.76, "HSE06-D3(BJ)": 1.01, "rev-vdW-DF2": 0.71, "RPBE": 0.16, "ωB97M-V": 0.83}, "agreement": "The 4 methods with dispersion agree on the sign, and span 0.30 eV, or 39% of r²SCAN+rVV10's value. RPBE, without dispersion, has the same sign as r²SCAN+rVV10."}], "notes": ["In the search for the surface with 2 CF₃COO on its Sc atom and 2 H on its O atoms, the learned potential met a form 0.79 eV below the given one, in which a ligand was no longer bonded to the reacting atom, and which DFT didn't calculate. That form was passed over, so the state may be metastable.", "With 2 CF₃COO, 1 of the surface's own O has changed site. That state's energy includes this, on which the methods can differ much.", "In the search for the surface with 3 CF₃COO on its Sc atom and 3 H on its O atoms, the learned potential met a form 0.60 eV below its own lowest, in which a ligand was no longer bonded to the reacting atom, and which DFT didn't calculate. That form was passed over, so the state may be metastable.", "With 3 CF₃COO, 2 of the surface's own O have changed site. That state's energy includes this, on which the methods can differ much."], "states": {"about": "All of these are r²SCAN+rVV10's, unless a key names another method. An atom's number is its place in the cell, and a bonded neighbour is any atom within about 1.3 times the sum of the covalent radii. A slab's gap and edges are those of the whole thin slab at its k-points, surface states and underside included, so they aren't the material's own. Where a molecule has no bound empty level, its LUMO is a state of its box. The dipole is the whole cell's, and is positive where its positive end is on top. Numbers differ from state to state. Positions are those of the reacting atom, its ligands and their bonded neighbours, or of the atoms around a vacancy, with the vacuum along +z.", "each": [{"state": "the starting surface", "formula": "Sc₄₈O₇₂", "bonded_neighbours_Å": {"Sc23": "O100 2.03, O74 2.04, O104 2.08, O101 2.09, O83 2.23"}, "bonds_that_tie_it_to_the_surface_Å": {"Sc23": [2.03, 2.04, 2.08, 2.09, 2.23]}, "bader_charges_e": {"Sc23": 2.08}, "gap_eV": {"r²SCAN+rVV10": 4.13, "HSE06-D3(BJ)": 5.11}, "band_edges_from_the_vacuum_eV": {"r²SCAN+rVV10": {"highest_filled": -6.4, "lowest_empty": -2.27}, "HSE06-D3(BJ)": {"highest_filled": -7.08, "lowest_empty": -1.97}}, "dipole_e_Å": 0.0, "positions_Å": "Sc23 18.87 11.12 12.78; O74 19.23 11.01 10.78; O83 17.01 12.08 12.01; O100 17.41 9.79 13.26; O101 19.23 13.15 13.15; O104 20.63 10.08 13.15"}, {"state": "the surface with 2 CF₃COO on its Sc atom and 2 H on its O atoms", "formula": "Sc₄₈C₄H₂O₇₆F₆", "other_starts_relaxed_by_dft_lie_higher_by_eV": [0.44, 0.45, 0.57, 0.71], "bonded_neighbours_Å": {"Sc23": "O100 2.03, O83 2.05, O101 2.06, O74 2.10, O123 2.24, O136 2.35", "H121": "O104 0.96", "H122": "O99 0.96"}, "bonds_that_tie_it_to_the_surface_Å": {"Sc23": [2.03, 2.05, 2.06, 2.1]}, "ligands'_bonds_to_metal_atoms_Å": ["CF₃COO: O123–Sc23 2.24, O129–Sc27 2.18", "CF₃COO: O130–Sc37 2.25, O136–Sc23 2.35, O136–Sc43 2.33"], "rise_from_its_starting_place_Å": 0.08, "bader_charges_e": {"Sc23": 2.1, "O123": -1.26, "O129": -1.29, "O130": -1.24, "O136": -1.33, "sum over the ligands": -1.68}, "gap_eV": {"r²SCAN+rVV10": 3.47, "HSE06-D3(BJ)": 4.61}, "dipole_e_Å": -0.33}, {"state": "the surface with 3 CF₃COO on its Sc atom and 3 H on its O atoms", "formula": "Sc₄₈C₆H₃O₇₈F₉", "other_starts_relaxed_by_dft_lie_higher_by_eV": [0.3, 0.43, 0.97, 1.1, 1.1, 1.11], "bonded_neighbours_Å": {"Sc23": "O100 1.88, O83 2.04, O74 2.05, O144 2.23, O128 2.28, O121 2.46", "H135": "O97 0.96", "H136": "O104 0.96", "H137": "O101 0.96"}, "bonds_that_tie_it_to_the_surface_Å": {"Sc23": [1.88, 2.04, 2.05]}, "ligands'_bonds_to_metal_atoms_Å": ["CF₃COO: O121–Sc23 2.46, O121–Sc27 2.49, O121–Sc33 2.26, C122–Sc27 2.64, O127–Sc27 2.27", "CF₃COO: O128–Sc23 2.28, O128–Sc43 2.28, O134–Sc37 2.26", "CF₃COO: O138–Sc22 2.18, O144–Sc23 2.23"], "rise_from_its_starting_place_Å": 0.09, "bader_charges_e": {"Sc23": 2.07, "O121": -1.33, "O127": -1.23, "O128": -1.33, "O134": -1.23, "O138": -1.28, "O144": -1.27, "sum over the ligands": -2.49}, "gap_eV": {"r²SCAN+rVV10": 3.48, "HSE06-D3(BJ)": 4.64}, "band_edges_from_the_vacuum_eV": {"r²SCAN+rVV10": {"highest_filled": -6.64, "lowest_empty": -3.17}, "HSE06-D3(BJ)": {"highest_filled": -7.33, "lowest_empty": -2.69}}, "dipole_e_Å": -0.21, "positions_Å": "Sc22 15.68 10.67 12.76; Sc23 18.72 11.13 12.87; Sc27 17.16 14.22 12.58; Sc33 21.21 14.29 12.73; Sc37 20.90 7.65 12.72; Sc43 22.78 10.94 12.77; O74 19.31 11.02 10.91; O83 17.10 12.14 12.13; O97 13.85 9.89 13.70; O100 17.51 9.70 13.03; O101 22.80 6.81 13.83; O104 24.13 16.11 13.86; O121 19.30 13.42 13.58; C122 18.76 13.87 14.66; C123 19.68 14.36 15.80; F124 19.42 13.69 16.92; F125 20.98 14.16 15.48; F126 19.50 15.65 16.02; O127 17.55 13.98 14.81; O128 20.75 10.59 13.75; C129 20.93 9.81 14.77; C130 21.53 10.50 16.02; F131 20.82 11.53 16.44; F132 21.71 9.65 17.01; F133 22.75 10.96 15.62; O134 20.80 8.60 14.77; H135 13.84 9.96 14.66; H136 24.27 16.18 14.81; H137 22.71 6.71 14.78; O138 16.01 11.27 14.83; C139 17.08 11.23 15.48; C140 16.90 11.14 17.01; F141 16.47 12.32 17.49; F142 15.99 10.21 17.33; F143 18.04 10.84 17.63; O144 18.25 11.29 15.05"}, {"state": "CF₃COOH", "formula": "C₂HO₂F₃", "bonded_neighbours_Å": {"H1": "O2 0.97"}, "bader_charges_e": {"H1": 0.61, "O8": -1.18}}, {"state": "the surface without its Sc atom and with 3 H in its place", "formula": "Sc₄₇H₃O₇₂", "other_starts_relaxed_by_dft_lie_higher_by_eV": [0.06, 0.16], "bonded_neighbours_Å": {"H120": "O99 0.96", "H121": "O100 0.97", "H122": "O103 0.96", "O73": "Sc43 2.01, Sc21 2.04, Sc27 2.10", "O100": "H121 0.97, Sc32 2.12, Sc26 2.12", "O82": "Sc26 2.05, Sc27 2.06, Sc22 2.06", "O99": "H120 0.96, Sc22 2.09, Sc20 2.14", "O103": "H122 0.96, Sc42 2.11, Sc36 2.13"}, "gap_eV": {"r²SCAN+rVV10": 4.08, "HSE06-D3(BJ)": 5.05}, "dipole_e_Å": 0.23, "positions_Å": "O73 19.26 11.00 10.71; O82 16.88 12.12 12.04; O99 17.07 9.59 13.70; O100 19.22 13.31 13.21; O103 20.94 9.84 13.58; H120 17.29 9.48 14.62; H121 19.14 12.40 12.90; H122 20.18 10.25 14.00"}, {"state": "Sc(CF₃COO)₃", "formula": "ScC₆O₆F₉", "bonded_neighbours_Å": {"Sc1": "O22 2.13, O2 2.13, O15 2.13, O9 2.14, O8 2.14, O16 2.14, C17 2.44, C10 2.44, C3 2.44"}, "bader_charges_e": {"Sc1": 2.15, "O2": -1.22, "O8": -1.22, "O9": -1.22, "O15": -1.22, "O16": -1.22, "O22": -1.22}, "homo_lumo_gap_eV": {"r²SCAN+rVV10": 5.36, "HSE06-D3(BJ)": 6.88}, "positions_Å": "Sc1 8.50 10.34 11.12; O2 7.41 11.25 12.70; C3 7.95 12.35 12.41; C4 7.59 13.59 13.25; F5 7.99 13.40 14.51; F6 8.18 14.68 12.78; F7 6.27 13.77 13.24; O8 8.78 12.44 11.46; O9 9.10 10.26 9.07; C10 7.88 10.18 8.77; C11 7.49 10.02 7.29; F12 7.57 8.71 6.97; F13 8.32 10.70 6.50; F14 6.24 10.43 7.07; O15 6.97 10.20 9.65; O16 10.32 9.65 12.03; C17 9.76 8.53 12.18; C18 10.51 7.36 12.85; F19 10.54 6.32 12.02; F20 11.76 7.71 13.15; F21 9.87 7.01 13.97; O22 8.57 8.33 11.80"}, {"state": "H₂O", "formula": "H₂O", "bonded_neighbours_Å": {"H1": "O2 0.96"}, "bader_charges_e": {"H1": 0.57, "O2": -1.14}}]}, "run_times": ["r²SCAN+rVV10 relaxation in our DFT code, with the learned potential PET-MAD choosing the steps, 19 runs (120 to 144 atoms): 40 to 225 s each on 16 vCPUs (AMD EPYC, Intel Xeon, Intel Xeon 6975P-C).", "r²SCAN+rVV10 single point in our DFT code, with a search for lower electronic states, 19 runs (120 to 144 atoms): 89 to 336 s each on 16 vCPUs (AMD EPYC, AMD EPYC 9755, Intel Xeon, Intel Xeon 6975P-C).", "search for low forms with the learned potential PET-MAD and D3(BJ), 9 runs (122 to 144 atoms): 1,750 to 5,198 s each on 16 vCPUs (AMD EPYC, Intel Xeon).", "search for low forms with the learned potential PET-MAD and D3(BJ) (120 atoms): 2,030 s on 32 vCPUs (Intel Xeon).", "rev-vdW-DF2 single point in our DFT code, with a search for lower electronic states, 5 runs (120 to 144 atoms): 44 to 94 s each on 16 vCPUs (AMD EPYC, Intel Xeon).", "RPBE single point in our DFT code, with a search for lower electronic states, 5 runs (120 to 144 atoms): 34 to 110 s each on 16 vCPUs (AMD EPYC, AMD EPYC 9755).", "HSE06-D3(BJ) single point in our DFT code, with a search for lower electronic states (120 atoms): 22 s on one H200.", "ωB97M-V single point in our DFT code, with a search for lower electronic states, 3 runs (120 to 122 atoms): 44 to 60 s each on one H200.", "HSE06-D3(BJ) single point in our DFT code, with a search for lower electronic states, 4 runs (122 to 144 atoms): 22 to 26 s each on one H100.", "ωB97M-V single point in our DFT code, with a search for lower electronic states, 2 runs (136 to 144 atoms): 54 to 89 s each on one H100.", "search for a molecule's low forms with the learned potential OrbMol-v2, 3 runs (3 to 22 atoms): 8 to 78 s each on 8 vCPUs (AMD EPYC).", "r²SCAN+rVV10 relaxation of a molecule in our DFT code, with the learned potential OrbMol-v2 choosing the steps, 3 runs (3 to 22 atoms): 14 to 53 s each on 16 vCPUs (AMD EPYC).", "r²SCAN+rVV10 single point of a molecule in our DFT code, with a search for lower electronic states, 2 runs (3 to 8 atoms): 32 to 38 s each on 8 vCPUs (AMD EPYC).", "rev-vdW-DF2 single point of a molecule in our DFT code, with a search for lower electronic states, 2 runs (3 to 8 atoms): 18 to 27 s each on 8 vCPUs (AMD EPYC).", "RPBE single point of a molecule in our DFT code, with a search for lower electronic states, 2 runs (3 to 8 atoms): 11 to 14 s each on 8 vCPUs (AMD EPYC).", "HSE06-D3(BJ) single point of a molecule in our DFT code, with a search for lower electronic states (8 atoms): 15 s on one H200.", "ωB97M-V single point of a molecule in our DFT code, with a search for lower electronic states (8 atoms): 19 s on one H200.", "r²SCAN+rVV10 single point of a molecule in our DFT code, with a search for lower electronic states (22 atoms): 164 s on 16 vCPUs (Intel Xeon).", "rev-vdW-DF2 single point of a molecule in our DFT code, with a search for lower electronic states (22 atoms): 34 s on 16 vCPUs (AMD EPYC).", "RPBE single point of a molecule in our DFT code, with a search for lower electronic states (22 atoms): 22 s on 16 vCPUs (AMD EPYC).", "HSE06-D3(BJ) single point of a molecule in our DFT code, with a search for lower electronic states (22 atoms): 114 s on 16 vCPUs (AMD EPYC).", "ωB97M-V single point of a molecule in our DFT code, with a search for lower electronic states (22 atoms): 769 s on 16 vCPUs (Intel Xeon).", "HSE06-D3(BJ) single point of a molecule in our DFT code, with a search for lower electronic states (3 atoms): 20 s on 8 vCPUs (AMD EPYC).", "ωB97M-V single point of a molecule in our DFT code, with a search for lower electronic states (3 atoms): 66 s on 8 vCPUs (AMD EPYC).", "r²SCAN+rVV10 single point of the bulk crystal in our DFT code, with a search for lower electronic states (40 atoms): 22 s on 16 vCPUs (AMD EPYC).", "rev-vdW-DF2 single point of the bulk crystal in our DFT code, with a search for lower electronic states (40 atoms): 17 s on 16 vCPUs (AMD EPYC).", "RPBE single point of the bulk crystal in our DFT code, with a search for lower electronic states (40 atoms): 10 s on 16 vCPUs (AMD EPYC).", "HSE06-D3(BJ) single point of the bulk crystal in our DFT code, with a search for lower electronic states (40 atoms): 30 s on one H200.", "ωB97M-V single point of the bulk crystal in our DFT code, with a search for lower electronic states (40 atoms): 59 s on one H100."]}